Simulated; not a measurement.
{"formula": "NaAl(AsO4)F", "space_group": "C2/c", "property": "infrared spectrum", "method": {"name": "r²SCAN, from the harmonic vibrations at Γ and the Born charges", "program": "dft", "known_error": "In our tests of r²SCAN on 200 measured infrared and Raman lines of 41 crystals, half of the frequencies were within 1.6% and nine in ten within 7%, soft ones worst, but no intensity was compared with a measurement."}, "notes": ["By symmetry, the optical modes are 9Ag + 12Bg, seen in Raman spectra alone; and 11Au + 13Bu, seen in infrared spectra alone.", "Only a few kinds of bond are examined in naming a mode's motion, so it may also stretch others.", "The lines are at their harmonic, transverse frequencies. Stability away from Γ wasn't calculated. Intensities are areas, averaged over directions and for a mole of the formula as it's written. A relative one has the largest as 100, and is null where symmetry forbids the line. Brackets give the direction of the field that is absorbed. Only the main shares of the kinetic energy are given.", "The remaining notes are on the crystal's structure and ground state.", "The gap in r²SCAN is typically 20 to 30% too narrow, by our tests."], "caution": "Some of these results are doubtful; see the notes after them.", "structure": {"cell": {"a": 6.575, "b": 8.5, "c": 7.009, "beta": 115.5}, "sites": [["Na", "4e", 0, 0.3288, 0.25], ["Al", "4a", 0, 0, 0], ["As", "4e", 0, 0.6857, 0.25], ["O", "8f", 0.1025, 0.2028, 0.6115], ["O", "8f", 0.1994, 0.4361, 0.9157], ["F", "4e", 0, 0.066, 0.25]], "relaxed_in": "r²SCAN", "starting_structure": "a measured one from the Crystallography Open Database"}, "values": {"infrared_active_lines": 24, "strongest_line_cm-1": 830, "its_intensity_km_per_mol": 564, "total_intensity_km_per_mol": 4230, "highest_polar_longitudinal_frequency_cm-1": 966, "lines": [{"frequency_cm-1": 98, "symmetry": "Bg", "relative_intensity": null, "raman_active": true, "kinetic_energy": "O 46%, Na 33%"}, {"frequency_cm-1": 117, "symmetry": "Bg", "relative_intensity": null, "raman_active": true, "kinetic_energy": "Na 49%, As 27%"}, {"frequency_cm-1": 120, "symmetry": "Bu (⊥ b)", "relative_intensity": 12, "raman_active": false, "kinetic_energy": "Na 87%"}, {"frequency_cm-1": 138, "symmetry": "Ag", "relative_intensity": null, "raman_active": true, "kinetic_energy": "O 48%, As 39%"}, {"frequency_cm-1": 163, "symmetry": "Bg", "relative_intensity": null, "raman_active": true, "kinetic_energy": "O 53%, Na 23%, As 15%"}, {"frequency_cm-1": 182, "symmetry": "Au (∥ b)", "relative_intensity": 0, "raman_active": false, "kinetic_energy": "O 76%"}, {"frequency_cm-1": 186, "symmetry": "Bu (⊥ b)", "relative_intensity": 0, "raman_active": false, "kinetic_energy": "O 57%, Na 25%"}, {"frequency_cm-1": 207, "symmetry": "Bg", "relative_intensity": null, "raman_active": true, "kinetic_energy": "Na 63%, O 25%"}, {"frequency_cm-1": 212, "symmetry": "Bu (⊥ b)", "relative_intensity": 7, "raman_active": false, "kinetic_energy": "Na 51%, O 22%, F 19%"}, {"frequency_cm-1": 248, "symmetry": "Bg", "relative_intensity": null, "raman_active": true, "kinetic_energy": "As 41%, Na 27%, O 22%"}, {"frequency_cm-1": 250, "symmetry": "Ag", "relative_intensity": null, "raman_active": true, "kinetic_energy": "Na 38%, O 22%, F 21%"}, {"frequency_cm-1": 251, "symmetry": "Au (∥ b)", "relative_intensity": 0, "raman_active": false, "kinetic_energy": "Na 54%, O 19%, As 16%"}, {"frequency_cm-1": 252, "symmetry": "Bu (⊥ b)", "relative_intensity": 2, "raman_active": false, "kinetic_energy": "F 41%, As 23%, O 23%"}, {"frequency_cm-1": 268, "symmetry": "Ag", "relative_intensity": null, "raman_active": true, "kinetic_energy": "O 52%, Na 42%"}, {"frequency_cm-1": 281, "symmetry": "Bg", "relative_intensity": null, "raman_active": true, "kinetic_energy": "F 45%, As 28%, O 25%"}, {"frequency_cm-1": 290, "symmetry": "Bu (⊥ b)", "relative_intensity": 5, "raman_active": false, "kinetic_energy": "Al 41%, F 32%, As 18%"}, {"frequency_cm-1": 312, "symmetry": "Bg", "relative_intensity": null, "raman_active": true, "kinetic_energy": "O 81%, F 16%"}, {"frequency_cm-1": 313, "symmetry": "Au (∥ b)", "relative_intensity": 31, "raman_active": false, "kinetic_energy": "F 35%, Na 30%, O 21%"}, {"frequency_cm-1": 315, "symmetry": "Bu (⊥ b)", "relative_intensity": 37, "raman_active": false, "kinetic_energy": "O 84%"}, {"frequency_cm-1": 321, "symmetry": "Au (∥ b)", "relative_intensity": 29, "raman_active": false, "kinetic_energy": "O 61%, Al 29%"}, {"frequency_cm-1": 324, "symmetry": "Ag", "relative_intensity": null, "raman_active": true, "kinetic_energy": "O 67%, F 28%"}, {"frequency_cm-1": 348, "symmetry": "Bu (⊥ b)", "relative_intensity": 41, "raman_active": false, "kinetic_energy": "Al 54%, O 32%"}, {"frequency_cm-1": 376, "symmetry": "Au (∥ b)", "relative_intensity": 10, "raman_active": false, "kinetic_energy": "O 72%, Al 18%"}, {"frequency_cm-1": 376, "symmetry": "Ag", "relative_intensity": null, "raman_active": true, "kinetic_energy": "O 61%, F 30%"}, {"frequency_cm-1": 384, "symmetry": "Bu (⊥ b)", "relative_intensity": 76, "raman_active": false, "kinetic_energy": "O 58%, Al 34%"}, {"frequency_cm-1": 431, "symmetry": "Ag", "relative_intensity": null, "raman_active": true, "kinetic_energy": "O 82%"}, {"frequency_cm-1": 438, "symmetry": "Au (∥ b)", "relative_intensity": 44, "raman_active": false, "kinetic_energy": "Al 45%, O 36%, F 18%"}, {"frequency_cm-1": 456, "symmetry": "Bg", "relative_intensity": null, "raman_active": true, "kinetic_energy": "O 75%, As 16%"}, {"frequency_cm-1": 468, "symmetry": "Bu (⊥ b)", "relative_intensity": 41, "raman_active": false, "kinetic_energy": "Al 58%, O 27%"}, {"frequency_cm-1": 468, "symmetry": "Bg", "relative_intensity": null, "raman_active": true, "kinetic_energy": "F 60%, O 34%"}, {"frequency_cm-1": 493, "symmetry": "Ag", "relative_intensity": null, "raman_active": true, "kinetic_energy": "O 85%"}, {"frequency_cm-1": 498, "symmetry": "Au (∥ b)", "relative_intensity": 5, "raman_active": false, "kinetic_energy": "Al 55%, O 26%"}, {"frequency_cm-1": 522, "symmetry": "Au (∥ b)", "relative_intensity": 30, "raman_active": false, "kinetic_energy": "O 67%, Al 31%"}, {"frequency_cm-1": 538, "symmetry": "Bg", "relative_intensity": null, "raman_active": true, "kinetic_energy": "O 62%, F 32%"}, {"frequency_cm-1": 548, "symmetry": "Bu (⊥ b)", "relative_intensity": 34, "raman_active": false, "kinetic_energy": "Al 39%, O 36%"}, {"frequency_cm-1": 565, "symmetry": "Bu (⊥ b)", "relative_intensity": 46, "raman_active": false, "kinetic_energy": "F 58%, Al 23%, O 18%"}, {"frequency_cm-1": 572, "symmetry": "Au (∥ b)", "relative_intensity": 6, "raman_active": false, "kinetic_energy": "Al 80%"}, {"frequency_cm-1": 815, "symmetry": "Bg", "relative_intensity": null, "raman_active": true, "kinetic_energy": "O 82%, As 18%", "motion": "stretches As–O"}, {"frequency_cm-1": 818, "symmetry": "Ag", "relative_intensity": null, "raman_active": true, "kinetic_energy": "O 83%, As 16%", "motion": "stretches As–O"}, {"frequency_cm-1": 828, "symmetry": "Bu (⊥ b)", "relative_intensity": 87, "raman_active": false, "kinetic_energy": "O 82%, As 18%", "motion": "stretches As–O"}, {"frequency_cm-1": 830, "symmetry": "Au (∥ b)", "relative_intensity": 100, "raman_active": false, "kinetic_energy": "O 83%, As 15%", "motion": "stretches As–O"}, {"frequency_cm-1": 873, "symmetry": "Bu (⊥ b)", "relative_intensity": 96, "raman_active": false, "kinetic_energy": "O 85%", "motion": "stretches As–O"}, {"frequency_cm-1": 907, "symmetry": "Ag", "relative_intensity": null, "raman_active": true, "kinetic_energy": "O 99%", "motion": "stretches As–O"}, {"frequency_cm-1": 916, "symmetry": "Au (∥ b)", "relative_intensity": 11, "raman_active": false, "kinetic_energy": "O 94%", "motion": "stretches As–O"}, {"frequency_cm-1": 919, "symmetry": "Bg", "relative_intensity": null, "raman_active": true, "kinetic_energy": "O 81%, As 15%", "motion": "stretches As–O"}]}, "ground_state": {"method": "r²SCAN", "program": "dft", "energy_above_hull_meV_per_atom": 0, "magnetic_order": "none"}, "notes_on_the_results": {"notes": ["The second strongest line, at 873 cm⁻¹, is 96% as strong as the strongest, so a small error could make them change places.", "The Born charges, as means over directions and each element's atoms, are 1.11 for Na, 3.26 for Al, 3.33 for As, −1.62 for O and −1.22 for F. A line's dipole needn't follow from the mean Born charges, since their principal values run from 2.50 to 3.96 for Al, from −2.57 to −1.07 for O and from −1.73 to −0.90 for F."]}, "run_times": {"this_property": ["r²SCAN DFPT Γ-point phonons, permittivity and Born charges with their ground state (16 atoms, 63 k-points, further k-points of its own for the field's response): 38 s on 16 vCPUs (Intel Xeon)."]}}